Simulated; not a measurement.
{"formula": "La2CoMnO6", "space_group": "R-3", "property": "Raman spectrum", "method": {"name": "harmonic modes at Γ, from force constants by displacements in r²SCAN+U", "program": "The DFT code, with our own scripts for the modes and their symmetries", "known_error": "In our tests on 11 magnets with a gap, ten of them with a U, half of 62 measured Raman lines were met within 1.2%, and nine in ten within 3.8%."}, "notes": ["Only a few kinds of bond are examined in naming a mode's motion, so it may also stretch others.", "Scattering by magnons is left out.", "The remaining notes are on the crystal's structure and ground state.", "In our tests on oxides, the gap in r²SCAN with a U missed measured ones by 0.5 eV on average, and was about as often too wide as too narrow.", "r²SCAN+U can choose the wrong magnetic order, or give one to a crystal that really has none."], "structure": {"cell": {"a": 5.541, "c": 13.311}, "sites": [["La", "6c", 0, 0, 0.2511], ["Co", "3a", 0, 0, 0], ["Mn", "3b", 0, 0, 0.5], ["O", "18f", 0.0142, 0.444, 0.2481]], "relaxed_in": "r²SCAN+U (U = 2.3 eV on Co and 1.7 eV on Mn)", "starting_structure": "a calculated one from the Open Quantum Materials Database"}, "values": {"lines_allowed_by_symmetry": 8, "strongest_line_cm-1": null, "strongest_line_percent_of_area": null, "strongest_line_efficiency_1e-9_per_cm_per_sr": null, "total_efficiency_1e-9_per_cm_per_sr": null, "lines": [{"frequency_cm-1": 46, "symmetry": "Eg", "kinetic_energy_and_motion": "O 81%, La 19%"}, {"frequency_cm-1": 117, "symmetry": "Ag", "kinetic_energy_and_motion": "La 98%"}, {"frequency_cm-1": 167, "symmetry": "Eg", "kinetic_energy_and_motion": "La 81%, O 19%"}, {"frequency_cm-1": 276, "symmetry": "Ag", "kinetic_energy_and_motion": "O 100%"}, {"frequency_cm-1": 375, "symmetry": "Ag", "kinetic_energy_and_motion": "O 98%"}, {"frequency_cm-1": 427, "symmetry": "Eg", "kinetic_energy_and_motion": "O 100%"}, {"frequency_cm-1": 498, "symmetry": "Eg", "kinetic_energy_and_motion": "O 100%; stretches Mn–O"}, {"frequency_cm-1": 639, "symmetry": "Ag", "kinetic_energy_and_motion": "O 100%; stretches Mn–O"}], "optical_modes_by_where_symmetry_allows_them": {"Raman": "4Ag + 4Eg", "infrared": "5Au + 5Eu"}}, "ground_state": {"method": "r²SCAN+U", "program": "dft", "energy_above_hull_meV_per_atom": 0, "magnetic_order": "ferromagnetic"}, "notes_on_the_results": {"notes": ["The lines' areas aren't calculated. The DFT code gives a magnet's only in a GGA, and in PBEsol without a U this one has no gap, or almost none.", "A separate calculation of its harmonic spectrum, by frozen waves, found no imaginary mode at its own wavevectors."]}, "run_times": {"this_property": ["r²SCAN+U finite-difference Γ-point phonons with their ground state (10 atoms, 5×5×5 k-mesh, spin-polarised): 3.5 min on 16 vCPUs (Intel Xeon).", "PBEsol single point (10 atoms, 80 k-points, spin-polarised): 4 s on 4 vCPUs (AMD EPYC).", "Together these used 57 vCPU-minutes."]}}